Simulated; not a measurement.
{"formula": "RbNaMnBr4", "space_group": "P2_1/m", "property": "Bader charges", "method": {"name": "r²SCAN+U+rVV10 (U = 1.7 eV on Mn), with Bader's analysis of the density", "program": "our DFT code", "known_error": "In our tests on over 100 crystals, our DFT code's and VASP's mean charges of an element differed by 0.01 e in the median, and by about 0.3 e at most, in perchlorates, where our DFT code's match a calculation with all the electrons."}, "notes": ["A Bader charge is not an oxidation state: in a salt it's usually smaller, and in an alloy it also counts how the atoms share the space.", "Our own script averages the atoms' charges, and gives any maximum of the density on a bond between two like atoms of a non-metal or metalloid to those atoms.", "The remaining notes are on the crystal's structure and ground state.", "In our tests on five chlorides and bromides, the gap in r²SCAN with a U was up to 1.5 eV too narrow.", "r²SCAN+U+rVV10 can choose the wrong magnetic order, or give one to a crystal that really has none."], "values": {"mean_charges_e": {"Rb": 0.86, "Na": 0.89, "Mn": 1.28, "Br": -0.76}, "mean_basin_volumes_Å3": {"Rb": 29.2, "Na": 10.5, "Mn": 14.3, "Br": 42.5}}, "structure": {"cell": {"a": 7.05, "b": 7.369, "c": 9.074, "beta": 107.24}, "sites": [["Rb", "2e", 0.2315, 0.25, 0.053], ["Na", "2e", 0.2201, 0.25, 0.5556], ["Mn", "2e", 0.7692, 0.25, 0.6714], ["Br", "2e", 0.5343, 0.25, 0.408], ["Br", "2e", 0.5888, 0.25, 0.8698], ["Br", "4f", -0.0157, 0.4937, 0.28]], "relaxed_in": "r²SCAN+U+rVV10 (U = 1.7 eV on Mn)", "starting_structure": "a calculated one, made by putting other elements into a structure from the Materials Project or the Crystallography Open Database and relaxing it with the learned potential PET-OMat"}, "ground_state": {"method": "r²SCAN+U+rVV10", "program": "our DFT code", "energy_above_hull_meV_per_atom": 60, "magnetic_order": "antiferromagnetic"}, "run_times": {"this_property": ["Our DFT code, r²SCAN+U+rVV10 single point with Bader charges (14 atoms, 90 k-points, spin-polarised): 40 s on 16 vCPUs (Intel Xeon)."]}}